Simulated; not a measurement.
{"formula": "La2AuSi", "space_group": "P2_1/m", "property": "electric field gradients and quadrupole couplings", "method": {"name": "r²SCAN", "program": "dft", "known_error": "These runs use's own PAW data, which differ from the ground state's."}, "notes": ["The gradients are for atoms at rest. Vzz is the tensor's principal value of largest size. A coupling is the size of eQVzz/h, for the isotope's tabulated quadrupole moment Q (Stone, IAEA, INDC(NDS)-0833, 2021). A site's number counts its element's sites in the structure's order.", "Spin–orbit coupling is left out, which can move the gradients at and beside Au. In our tests it moved some heavy elements' by next to nothing, and Bi's in Bi₂Se₃ by over half."], "caution": "Some of these results are doubtful; see the notes after them.", "structure": {"cell": {"a": 6.108, "b": 4.403, "c": 8.625, "beta": 109.47}, "sites": [["La", "2e", 0.205, 0.25, 0.4244], ["La", "2e", 0.7081, 0.25, 0.9336], ["Au", "2e", 0.1429, 0.25, 0.7876], ["Si", "2e", 0.6316, 0.25, 0.2918]], "relaxed_in": "r²SCAN", "starting_structure": "a calculated one from the Alexandria database"}, "values": {"sites": {"La1": {"Vzz_1e21_V_per_m2": -4.1, "asymmetry": 0.65, "isotope": "139La", "quadrupole_coupling_size_MHz": 20.4, "highest_NQR_line_MHz": 4.18}, "La2": {"Vzz_1e21_V_per_m2": 4.44, "asymmetry": 0.76, "isotope": "139La", "quadrupole_coupling_size_MHz": 22.1, "highest_NQR_line_MHz": 4.45}, "Au": {"Vzz_1e21_V_per_m2": 23.0, "asymmetry": 0.24, "Vzz_axis": "at 89° to its shortest bond (to Si)", "isotope": "197Au", "quadrupole_coupling_size_MHz": 305, "highest_NQR_line_MHz": 154}, "Si": {"Vzz_1e21_V_per_m2": -1.79, "asymmetry": 0.75}}}, "ground_state": {"method": "r²SCAN", "program": "dft", "energy_above_hull_meV_per_atom": 58, "magnetic_order": "none", "kind_of_order_is_decided_in_this_method": false}, "notes_on_the_results": {"notes": ["By Löwdin's projections in the DFT code, Au's d orbitals hold 9.53 electrons, and dxy + dx²−y² − (dxz + dyz)/2 − dz² is −0.01, with z along the axis of Vzz. These counts move charge from anions to cations, so they compare only between sites with like neighbours, and to about 0.03 electron. A positive imbalance makes Vzz more positive, but uneven p orbitals, which aren't counted, often outweigh it.", "The gradient at Au is less sure than the known error says. Those of linear gold(I) were 11 to 38% too small, and those of square-planar gold(III) up to 1.9 mm/s off, most of all where the measured one is near zero.", "At La1, La2 and Si, a coarser mesh of k-points may change the gradient by up to a quarter, or by 0.04 × 10²¹ V/m² where it is small.", "The remaining notes are on the crystal's structure and ground state.", "The magnetic order is undecided, since the lowest states are too close to rank with confidence."]}, "run_times": {"this_property": ["r²SCAN single point with electric field gradients (8 atoms, 1,800 k-points): 68 s on 16 vCPUs (Intel Xeon).", "r²SCAN single point with electric field gradients on a coarser k-mesh as a check (8 atoms, 880 k-points): 65 s on 4 vCPUs (Intel Xeon).", "r²SCAN single point (8 atoms, 384 k-points): 17 s on 16 vCPUs (Intel Xeon).", "Together these used 27 vCPU-minutes."]}}